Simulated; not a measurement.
{"formula": "HoAgS2", "space_group": "P4_32_12", "property": "Bader charges", "method": {"name": "r²SCAN, with Bader's analysis of the density", "program": "our DFT code", "known_error": "In our tests on ten compounds of lanthanides with 4f in the core, our DFT code's charge on the lanthanide was 0.03 to 0.08 e higher than VASP's, and no other element's differed by more."}, "notes": ["A Bader charge is not an oxidation state: in a salt it's usually smaller, and in an alloy it also counts how the atoms share the space.", "Our own script averages the atoms' charges, and gives any maximum of the density on a bond between two like atoms of a non-metal or metalloid to those atoms.", "The remaining notes are on the crystal's structure and ground state.", "Ho is calculated as trivalent, with its 4f electrons held in the core, so their moment and levels are left out. Its PAW file is pslibrary's, regenerated with an added f projector that was set by agreement with VASP.", "r²SCAN puts Cu's and Ag's filled d levels too high, so such a compound's gap is typically 0.6 to 1.1 eV too narrow, and can close."], "structure": {"cell": {"a": 7.6, "c": 12.378}, "sites": [["Ag", "8b", 0.0165, 0.2612, 0.3137], ["Ho", "8b", 0.001, 0.2502, 0.872], ["S", "8b", 0.0187, 0.2312, 0.6508], ["S", "8b", 0.0226, 0.2722, 0.0926]], "relaxed_in": "r²SCAN", "starting_structure": "a calculated one from the Materials Project"}, "values": {"mean_charges_e": {"Ag": 0.4, "Ho": 1.99, "S": -1.2}, "mean_basin_volumes_Å3": {"Ag": 20.8, "Ho": 15.2, "S": 26.7}}, "ground_state": {"method": "r²SCAN", "program": "our DFT code", "energy_above_hull_meV_per_atom": 0, "magnetic_order_without_4f_moments": "none"}, "notes_on_the_results": {"notes": ["The remaining notes are on the crystal's structure and ground state.", "The crystal's relaxation began in space group P2_1 with 32 atoms in the primitive cell, and ended within 0.03 Å of the higher symmetry of space group P4_32_12."]}, "run_times": {"this_property": ["Our DFT code, r²SCAN single point with Bader charges (32 atoms, 60 k-points): 45 s on 16 vCPUs (AMD EPYC)."]}}